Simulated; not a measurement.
{"formula": "Ni14RhPt", "space_group": "Amm2", "property": "relaxed structure and formation energy", "method": {"name": "r²SCAN", "program": "dft", "known_error": "On magnetic metals in our tests, it missed measured formation enthalpies by 0.08 eV per atom and volumes by 2% on average. Its competing phases and elements may have used any of our builds. Put on one zero, their energies agreed within 0.13 meV per atom in nine of ten, but about one magnetic run in fifty ended in another state."}, "notes": ["A learned potential took the relaxation's first steps, and DFT finished it. No distortion of lower symmetry was looked for, except any that an order of spins or orbitals brings, so the crystal may be unstable against one.", "The values with spin–orbit coupling rest on a further run, with no atom moved and the spins started along c. All the others leave it out.", "The hull is built from a list of measured and predicted phases of these elements, in the same method. Most of those were relaxed by a learned potential and then loosely by DFT, which in a few left the potential's cell as it was.", "In our tests the cohesive energies of 22 transition metals missed by 0.4 eV per atom on average, and a compound carries its elements' errors in proportion.", "The states at the Fermi level are averaged over about 0.1 eV.", "A label such as Ni1 counts that element's sites, in the structure's order.", "The formation energy is relative to ferromagnetic fcc Ni, fcc Rh and fcc Pt.", "Our list of phases has no other structure of this formula, so none was compared.", "r²SCAN can give a metal moments that are too large, or that the real one lacks, and can choose the wrong order."], "values": {"formation_energy_eV_per_atom": 0.014, "energy_above_hull_meV_per_atom": 37, "cohesive_energy_eV_per_atom": 4.75, "band_gap_eV": 0.0, "states_at_fermi_level_per_eV_per_atom": 1.07, "unenhanced_sommerfeld_coefficient_mJ_per_K2_per_mol_of_atoms": 2.52, "density_g_per_cm3": 10.36, "volume_Å3_per_atom": 11.21, "magnetic_order": "ferromagnetic", "kind_of_order_is_decided_in_this_method": true, "net_moment_μB_per_formula_unit": 11.46, "formation_energy_with_spin_orbit_eV_per_atom": 0.013, "band_gap_with_spin_orbit_eV": 0.0, "states_at_fermi_level_with_spin_orbit_per_eV_per_atom": 1.07, "dimensions_of_bonding": 3, "is_polar": true, "nearest_neighbours_Å": {"Ni–Ni": 2.45, "Ni–Pt": 2.5, "Ni–Rh": 2.5}, "neighbours": {"Ni1, Ni2 and Ni5": "12 Ni at 2.45 to 2.54 Å [anticuboctahedron]", "Ni3": "11 Ni (1 at 2.46, 4 at 2.47 and 6 at 2.54 Å) and 1 Pt at 2.57 Å [cuboctahedron]", "Ni4": "11 Ni at 2.47 to 2.54 Å and 1 Rh at 2.55 Å [cuboctahedron]", "Ni6": "2 Rh at 2.50 and 2.52 Å, 2 Pt at 2.50 and 2.52 Å and 8 Ni (3 at 2.53, 3 at 2.54 and 2 at 2.56 Å) [anticuboctahedron]", "Ni7": "10 Ni at 2.45 to 2.56 Å, 1 Rh at 2.56 Å and 1 Pt at 2.57 Å [cuboctahedron]", "Rh": "10 Ni at 2.50 to 2.56 Å and 2 Pt at 2.54 Å [anticuboctahedron]", "Pt": "10 Ni (2 at 2.50, 2 at 2.52 and 6 at 2.57 Å) and 2 Rh at 2.54 Å [anticuboctahedron]"}, "lowest_mixture_of_other_formulas": [{"formula": "Ni", "share_of_atoms": 0.438}, {"formula": "Ni4Rh", "space_group": "I4/m", "share_of_atoms": 0.312, "formation_energy_eV_per_atom": -0.002, "structure_is_from": "Alexandria"}, {"formula": "Ni3Pt", "space_group": "Pm-3m", "share_of_atoms": 0.25, "formation_energy_eV_per_atom": -0.09, "structure_is_from": "the Materials Project"}], "energy_above_that_mixture_meV_per_atom": 37}, "structure": {"cell": {"a": 8.174, "b": 5.077, "c": 8.647}, "sites": [["Ni", "2a", 0, 0, -0.0004], ["Ni", "2a", 0, 0, 0.5], ["Ni", "4c", 0.244, 0, 0.1656], ["Ni", "4c", 0.2452, 0, 0.6666], ["Ni", "4d", 0, 0.2497, 0.7496], ["Ni", "4e", 0.5, 0.2494, 0.5864], ["Ni", "8f", 0.2419, 0.2484, 0.9194], ["Rh", "2b", 0.5, 0, 0.8378], ["Pt", "2b", 0.5, 0, 0.3374]], "relaxed_in": "r²SCAN", "before_relaxation": {"source": "a calculated one from the Alexandria database", "space_group": "Amm2", "cell": {"a": 8.25, "b": 5.128, "c": 8.737}, "sites": [["Ni", "2a", 0, 0, 0], ["Ni", "2a", 0, 0, 0.5001], ["Ni", "4c", 0.2439, 0, 0.1662], ["Ni", "4c", 0.245, 0, 0.6671], ["Ni", "4d", 0, 0.2498, 0.7494], ["Ni", "4e", 0.5, 0.2495, 0.5866], ["Ni", "8f", 0.242, 0.2487, 0.9194], ["Rh", "2b", 0.5, 0, 0.8373], ["Pt", "2b", 0.5, 0, 0.3373]]}}, "run_times": {"relaxation_and_ground_state": ["The learned potential PET-OMat, first guess at the structure, which DFT may not use (16 atoms): 9 s on 4 vCPUs (Intel Xeon).", "r²SCAN single point, 2 runs (16 atoms): 45 s (256 k-points, light settings) and 46 s (48 k-points, spin-polarised) on 4 vCPUs (Intel Xeon).", "r²SCAN single point, 56 runs (spin-polarised): from 15 s (16 atoms, 256 k-points, light settings) to 9.0 min (32 atoms, 450 k-points) on 16 vCPUs, summing to 51 min.", "r²SCAN relaxation, 4 runs (spin-polarised): from 52 s (16 atoms, 240 k-points, 5 steps) to 4.1 min (16 atoms, 1,200 k-points, 4 steps) on 16 vCPUs (Intel Xeon), summing to 10 min.", "r²SCAN single point with band energies (16 atoms, 1,200 k-points, bands at 219 k-points, spin-polarised): 4.4 min on 16 vCPUs (Intel Xeon).", "r²SCAN single point with density of states (16 atoms, 108 k-points, 864-point k-mesh for the density of states, spin-polarised): 65 s on 16 vCPUs (Intel Xeon).", "r²SCAN+SOC single point with density of states (16 atoms, 108 k-points, 864-point k-mesh for the density of states): 3.0 min on 16 vCPUs (Intel Xeon).", "Together these used 19 vCPU-hours."]}}